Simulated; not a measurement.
{"formula": "Sr2MgAs2", "space_group": "Cmc2_1", "property": "second-order optical susceptibility", "method": {"name": "r²SCAN perturbation theory to third order, for the electrons at low frequency with the ions held, on the structure from r²SCAN+rVV10", "program": "The DFT code, with our own scripts for the figures over directions", "known_error": "In our tests on 17 crystals with gaps over 1.5 eV in r²SCAN, a main entry was typically 15% from the one measured with infrared light and at worst 3 times it, in NaNO₂, and small entries were far rougher."}, "notes": ["The response has local fields but no excitons, and keeps r²SCAN's own gap, which is about 1.6 eV on its k-mesh, though a mesh can miss the band edges.", "d is half of χ⁽²⁾, in Voigt's notation with x, y and z along a, b and c. Symmetry, and Kleinman's at low frequency, gives the entries that aren't listed, and all change sign in the inverted crystal.", "A powder's d is Kurtz and Perry's root mean square over orientations, which ignores phase matching. The largest d is a size, without its sign.", "A direction in square brackets is a lattice vector's.", "The remaining notes are on the crystal's structure and ground state.", "The gap in r²SCAN+rVV10 is typically 20 to 30% too narrow, by our tests."], "structure": {"cell": {"a": 4.438, "b": 16.758, "c": 7.66}, "sites": [["Sr", "4a", 0, 0.0366, 0], ["Sr", "4a", 0, 0.2037, 0.3339], ["Mg", "4a", 0, 0.405, 0.1493], ["As", "4a", 0, 0.1713, 0.7329], ["As", "4a", 0, 0.44, 0.7966]], "relaxed_in": "r²SCAN+rVV10", "starting_structure": "a calculated one, made by putting other elements into a structure from the Materials Project or the Crystallography Open Database and relaxing it with the learned potential PET-OMat"}, "values": {"powder_d_pm_per_V": 5.34, "largest_d_with_pump_and_harmonic_polarised_alike_pm_per_V": 9.19, "light_polarised_for_that_d": "along [012]", "d_pm_per_V": {"d32": -7.01, "d33": -4.69, "d31": 0.09}, "refractive_indices_for_light_polarised": {"along a": 2.742, "along b": 2.693, "along c": 2.741}, "miller_ratio_pm_per_V": 0.02}, "ground_state": {"method": "r²SCAN+rVV10", "program": "dft", "energy_above_hull_meV_per_atom": 0, "magnetic_order": "none"}, "notes_on_the_results": {"notes": ["Miller's ratio is the powder's d over the cube of the mean linear susceptibility. The run bounds its own numerical error at 0.02 pm/V in an entry of d."]}, "run_times": {"this_property": ["r²SCAN DFPT Raman tensors and χ⁽²⁾ with their ground state (10 atoms, 75 k-points, 486-point k-mesh for the density and further k-points of its own for the field's response): 13 min on 16 vCPUs (Intel Xeon)."]}}